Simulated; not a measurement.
{"formula": "Sr2AuIn6", "space_group": "P-3m1", "property": "Mössbauer parameters", "of": {"nucleus": "197Au"}, "method": {"name": "r²SCAN", "program": "dft", "known_error": "Those of linear gold(I) were 11 to 38% too small, and those of square-planar gold(III) up to 1.9 mm/s off, most of all where the measured one is near zero."}, "notes": ["Spin–orbit coupling is left out, which can move the gradients at and beside Au and In. In our tests it moved some heavy elements' by next to nothing, and Bi's in Bi₂Se₃ by over half."], "structure": {"cell": {"a": 6.586, "c": 6.46}, "sites": [["Sr", "2d", "1/3", "2/3", 0.1452], ["Au", "1a", 0, 0, 0], ["In", "6i", 0.1732, 0.8268, 0.6784]], "relaxed_in": "r²SCAN", "starting_structure": "a calculated one from the Alexandria database"}, "values": {"sites": {"Au": {"isomer_shift_mm_per_s": null, "quadrupole_splitting_mm_per_s": -0.38, "Vzz_1e21_V_per_m2": -3.61, "asymmetry": 0, "Vzz_axis": "along c"}}}, "ground_state": {"method": "r²SCAN", "program": "dft", "energy_above_hull_meV_per_atom": 67, "magnetic_order": "none"}, "notes_on_the_results": {"notes": ["The parameters are for atoms at rest. Velocities are for the γ ray of 77.3 keV. The splitting has the sign of eQVzz, for the ground level's tabulated quadrupole moment Q of +547 mb (Stone, IAEA, INDC(NDS)-0833, 2021).", "At Au the isomer shift comes out as +2.45 mm/s.", "At Au, a coarser mesh of k-points changes the quadrupole splitting by 0.02 mm/s.", "By Löwdin's projections in the DFT code, Au's d orbitals hold 9.62 electrons, and dxy + dx²−y² − (dxz + dyz)/2 − dz² is +0.04, with z along the axis of Vzz. These counts move charge from anions to cations, so they compare only between sites with like neighbours, and to about 0.03 electron. A positive imbalance makes Vzz more positive, but uneven p orbitals, which aren't counted, often outweigh it.", "The isomer shift is against a source in Pt, from the density at the nucleus by a straight line that is fitted to the measured shifts of 12 sites. It misses those by nearly a fifth of their range, so the shift isn't given as a value."]}, "run_times": {"this_property": ["r²SCAN single point with electric field gradients (9 atoms, 13×13×13 k-mesh): 1.7 min on 4 vCPUs (Intel Xeon).", "r²SCAN single point with electric field gradients on a coarser k-mesh as a check (9 atoms, 900 k-points): 32 s on 4 vCPUs (Intel Xeon).", "r²SCAN single point (9 atoms, 486 k-points): 41 s on 4 vCPUs (Intel Xeon).", "Together these used 12 vCPU-minutes."]}}